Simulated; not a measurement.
{"formula": "LiAg2PO4", "space_group": "I-4", "property": "orbital make-up of the electronic states", "method": {"name": "r²SCAN, with Löwdin's projections of the states", "program": "our DFT code", "known_error": "In our tests on 61 crystals, our DFT code and VASP agreed within 0.05 eV on a centre and 1 point on a share nine times in ten, but another choice of orbitals often changes a share by 10 to 60% of itself, and typically moves a centre by 0.1 eV, or by 0.3 for an early metal's d and 0.7 for a metal's p."}, "notes": ["Our DFT code projects the states on free atoms' orbitals, made orthogonal by Löwdin's method, and our own script averages over energy, so counts and shares are approximate.", "A shell's centre is the mean energy of the middle 80% of its filled states, over all its element's atoms, and its marks are the means around their 10% and 90% points. Its count includes its share of the bonds, so a formally empty shell has one too.", "What a shell has below the lowest energy that is counted, as in the 2s bands of N, O and F, is left out, so its count can be short.", "Energies are from the valence-band top, and states are counted down to −12 eV. A shell may have gaps between its marks, so its centre is a mean and needn't be a level. Weight in a distant band can pull a mark far out, and the centre too.", "The shares of the highest filled and the lowest empty state are means over any states that are degenerate with them. Those within 0.3 eV can differ, since a flatter band nearby can outweigh that state.", "The remaining notes are on the crystal's structure and ground state.", "r²SCAN puts Cu's and Ag's filled d levels too high, so such a compound's gap is typically 0.8 to 1.5 eV too narrow, and can close."], "caution": "Some of these results are doubtful; see the notes after them.", "values": {"filled_shells": {"Ag 4d": {"electrons_per_atom": 9.9, "centre_eV": -1.71, "lower_mark_eV": -3.4, "upper_mark_eV": -0.5}, "P 3p": {"electrons_per_atom": 1.1, "centre_eV": -5.9, "lower_mark_eV": -6.3, "upper_mark_eV": -3.1}, "O 2p": {"electrons_per_atom": 5.1, "centre_eV": -3.65, "lower_mark_eV": -6.6, "upper_mark_eV": -0.7}}, "shares_within_0.3_eV_of_the_valence_band_top_percent": {"Ag 4d": 52, "O 2p": 45, "the rest": 2}, "shares_within_0.3_eV_of_the_conduction_band_bottom_percent": {"O 2p": 10, "Ag 4d": 2, "the rest": 88}, "shares_of_the_highest_filled_state_percent": {"Ag 4d": 51, "O 2p": 48, "the rest": 1}, "shares_of_the_lowest_empty_state_percent": {"O 2p": 8, "Ag 4d": 2, "the rest": 90}}, "structure": {"cell": {"a": 4.894, "c": 8.171}, "sites": [["Li", "2a", 0, 0, 0], ["Ag", "2b", 0, 0, 0.5], ["Ag", "2c", 0, 0.5, 0.25], ["P", "2d", 0, 0.5, 0.75], ["O", "8g", 0.1399, 0.2832, 0.8594]], "relaxed_in": "r²SCAN", "starting_structure": "a calculated one from the Alexandria database"}, "ground_state": {"method": "r²SCAN", "program": "our DFT code", "energy_above_hull_meV_per_atom": 10, "magnetic_order": "none"}, "notes_on_the_results": {"notes": ["The rest of the states lies in shells that aren't named, such as most elements' outer s, or in no orbital, as between the atoms. At the conduction-band bottom it is so large that the named shells are a poor description. Most metals' empty p shells aren't projected on, so their neighbours' counts and shares take in part of that weight."]}, "run_times": {"this_property": ["Our DFT code, r²SCAN single point with density of states (8 atoms, 6×6×6 k-mesh, 14×14×14 k-mesh for the density of states): 11 s on 16 vCPUs (AMD EPYC)."]}}